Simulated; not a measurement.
{"formula": "MgTe2O5", "space_group": "Pbcn", "property": "the electronic and static permittivities, Born charges and optical vibrations at Γ", "method": {"name": "the dielectric response, starting from the crystal as relaxed in RPBE", "program": "our DFT code", "run_in": "RPBE", "as_run": ["Our DFT code calculated the response to a field and the vibrations at Γ by perturbation theory in RPBE, for the relaxed crystal."], "by_quantity": ["birefringence: RPBE, of the electrons alone, at long wavelengths; in size", "refractive index: RPBE, of the electrons alone, at long wavelengths"], "in_general": "Perturbation theory gives the electronic permittivity and, except in most magnets, the Born charges. Where it can't take the ground state's functional, another stands in. Harmonic vibrations give the ions' part. Against measurements, r²SCAN's electronic permittivity was typically 5% off (HSE06's 2%), at worst 31% high or 66% low, and the top frequency 3%. Across 120 crystals, r²SCAN's static permittivity was typically 4% off below 20, and 21% above. Our DFT code gives the electrons' response and force constants. A repeat uses VASP. Our own scripts take slopes where runs give only forces or Berry phases, impose symmetry and sum rules, find the modes, and apply Gonze and Lee's formulas."}, "notes": ["Our DFT code calculated the response to a field and the vibrations at Γ by perturbation theory in RPBE, for the relaxed crystal."], "values": {"electronic_permittivity": 4.2, "static_permittivity": 15.4, "refractive_index": 2.05, "birefringence": 0.122, "lowest_optical_vibration_at_Γ_in_cm⁻¹": 46, "highest_vibration_at_Γ_without_the_longitudinal_shift_in_cm⁻¹": 753, "highest_vibration_at_Γ_with_the_longitudinal_shift_in_cm⁻¹": 753}, "structure": {"cell": {"a": 7.509, "b": 11.035, "c": 6.186}, "sites": [["Mg", "4c", 0, 0.0602, 0.25], ["Te", "8d", 0.1396, 0.3464, 0.0177], ["O", "4c", 0, 0.4364, 0.25], ["O", "8d", 0.1461, 0.0658, 0.5518], ["O", "8d", 0.1906, 0.2063, 0.1842]], "relaxed_in": "RPBE", "starting_structure": "a measured one from the Crystallography Open Database"}, "notes_on_the_results": {"notes": ["Electronic permittivity ε∞, with the ions held: 4.09 along a, 4.01 along b and 4.52 along c, with a mean of 4.20. Well below the gap and above the vibrations, the mean gives a refractive index of 2.050, and the birefringence is 0.122.", "Born charges in e, as means over directions: Mg +2.46 (principal values +2.03, +2.61 and +2.75), Te +3.72 (principal values +2.25, +3.34 and +5.58), O1 −2.45 (principal values −4.43, −1.94 and −0.97), O2 −1.73 (principal values −2.77, −1.53 and −0.91), O3 −2.00 (principal values −3.65, −1.28 and −1.06).", "Static permittivity, with the ions free and the cell held: 23.7 along a, 8.83 along b and 13.6 along c, with a mean of 15.4. Of the 11.2 that the ions add to the mean, 2.82 comes from the vibration at 56 cm⁻¹ (kinetic energy 87% Te and 13% O), 1.61 from that at 83 cm⁻¹ (69% Te and 21% O) and 1.04 from that at 144 cm⁻¹ (73% O and 27% Te). The polar vibrations' mean frequency, weighted by what each adds and taken over inverse squares, is 94 cm⁻¹.", "Optical vibrations at Γ, without the longitudinal shift, run from 46 to 753 cm⁻¹, and number 93. The lowest one's kinetic energy is 81% Te and 17% O, and the highest one's 91% O. With the field that a long polar wave brings, the polar vibrations reach 741 cm⁻¹ at most, so the highest frequency is still the 753 of one that isn't polar."]}, "run_times": {"this_calculation": ["Our DFT code, RPBE DFPT Γ-point phonons, permittivity and Born charges with their ground state (32 atoms, 36 k-points, further k-points of its own for the field's response): 75 s on 16 vCPUs (AMD EPYC)."]}}